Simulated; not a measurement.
{"formula": "Y2PaMoO8", "space_group": "Cmmm", "property": "orbital make-up of the electronic states", "method": {"name": "r²SCAN, with Löwdin's projections of the states", "program": "our DFT code", "known_error": "In our tests on 61 crystals, our DFT code and VASP agreed within 0.05 eV on a centre and 1 point on a share nine times in ten, but another choice of orbitals often changes a share by 10 to 60% of itself, and typically moves a centre by 0.1 eV, or by 0.3 for an early metal's d and 0.7 for a metal's p."}, "notes": ["Our DFT code projects the states on free atoms' orbitals, made orthogonal by Löwdin's method, and our own script averages over energy, so counts and shares are approximate.", "A shell's centre is the mean energy of the middle 80% of its filled states, over all its element's atoms, and its marks are the means around their 10% and 90% points. Its count includes its share of the bonds, so a formally empty shell has one too.", "What a shell has below the lowest energy that is counted, as in the 2s bands of N, O and F, is left out, so its count can be short.", "Energies are from the valence-band top, and states are counted down to −12 eV. A shell may have gaps between its marks, so its centre is a mean and needn't be a level. Weight in a distant band can pull a mark far out, and the centre too.", "In reality the 5f states of Pa are much changed by spin–orbit coupling and by correlation, which are left out, so their figures are only a rough guide.", "The shares of the highest filled and the lowest empty state are means over any states that are degenerate with them. Those within 0.3 eV can differ, since a flatter band nearby can outweigh that state.", "The rest of the states lies in shells that aren't named, such as most elements' outer s, or in no orbital, as between the atoms. Most metals' empty p shells aren't projected on, so their neighbours' counts and shares take in part of that weight.", "The d shells of Y and Pa are wide enough to take in part of the neighbours' states, so their weight in the filled states can be too high.", "The remaining notes are on the crystal's structure and ground state.", "Few compounds of Pa have been made, so a missing competing phase is likelier than usual.", "r²SCAN can choose the wrong magnetic order, or give one to a crystal that really has none."], "caution": "The crystal's structure or ground state is in some doubt; see the notes after the results.", "values": {"filled_shells": {"Y 4d": {"electrons_per_atom": 1.1, "centre_eV": -4.65, "lower_mark_eV": -6.2, "upper_mark_eV": -3.1}, "Pa 6d": {"electrons_per_atom": 1.5, "centre_eV": -5.12, "lower_mark_eV": -6.1, "upper_mark_eV": -3.6}, "Pa 5f": {"electrons_per_atom": 1.5, "centre_eV": -3.65, "lower_mark_eV": -5.0, "upper_mark_eV": -2.4}, "Mo 4d": {"electrons_per_atom": 3.5, "centre_eV": -4.94, "lower_mark_eV": -6.6, "upper_mark_eV": -0.3}, "O 2p": {"electrons_per_atom": 4.8, "centre_eV": -4.06, "lower_mark_eV": -5.9, "upper_mark_eV": -2.6}}, "shares_within_0.3_eV_of_the_valence_band_top_percent": {"Mo 4d": 59, "O 2p": 28, "Pa 5f": 6, "Y 4d": 2, "the rest": 4}, "shares_within_0.3_eV_of_the_conduction_band_bottom_percent": {"Mo 4d": 60, "O 2p": 24, "Y 4d": 7, "Pa 5f": 4, "Pa 6d": 1, "the rest": 3}, "shares_of_the_highest_filled_state_percent": {"Mo 4d": 52, "O 2p": 32, "Pa 5f": 10, "Y 4d": 2, "the rest": 4}, "shares_of_the_lowest_empty_state_percent": {"Mo 4d": 59, "O 2p": 24, "Pa 5f": 6, "Y 4d": 4, "the rest": 7}}, "structure": {"cell": {"a": 6.964, "b": 7.124, "c": 6.795}, "sites": [["Y", "4k", 0, 0, 0.2565], ["Pa", "2b", 0.5, 0, 0], ["Mo", "2c", 0.5, 0, 0.5], ["O", "4g", 0.1975, 0, 0], ["O", "4h", 0.2293, 0, 0.5], ["O", "8n", 0, 0.3167, 0.2668]], "relaxed_in": "r²SCAN", "starting_structure": "a calculated one from the Alexandria database"}, "ground_state": {"method": "r²SCAN", "program": "our DFT code", "energy_above_hull_meV_per_atom": 147, "magnetic_order": "antiferromagnetic"}, "notes_on_the_results": {"notes": ["The remaining notes are on the crystal's structure and ground state.", "Without a U, the gap in r²SCAN of a compound with moments on an open d shell can be several times too narrow."]}, "run_times": {"this_property": ["Our DFT code, r²SCAN single point with density of states (24 atoms, 90 k-points, 528-point k-mesh for the density of states, spin-polarised): 81 s on 16 vCPUs (AMD EPYC)."]}}